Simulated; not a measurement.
{"formula": "CuInO2", "space_group": "R-3m", "property": "relaxed structure and ground state", "method": {"name": "vdW-DF-cx", "program": "VASP 6.6.1", "in_general": "The crystal is relaxed with density functional theory in VASP, a plane-wave PAW code, using vdW-DF-cx, a nonlocal van der Waals functional, with spin. DFT starts from a learned potential's guess (PET-MAD or PET-OMat) where that lies near the starting structure, and from the starting structure too where the guess goes far. A few collinear magnetic orders are tried wherever a moment survives, and the relaxation keeps the starting symmetry unless such an order lowers it. All this is at 0 K, for perfectly ordered crystals, without zero-point energy, spin–orbit coupling or a Hubbard U. VASP gives the energies, forces and stresses, and our own optimiser moves the atoms and the cell, with the stress corrected for the finite cutoff."}, "values": {"volume_Å3_per_atom": 13.73, "density_g_per_cm3": 6.36, "formation_energy_eV_per_atom": -1.191, "band_gap_eV": 0.39, "least_direct_gap_eV": 0.74, "magnetic_order": "none"}, "structure": {"cell": {"a": 3.308, "c": 17.393}, "sites": [["Cu", "3a", 0, 0, 0], ["In", "3b", 0, 0, 0.5], ["O", "6c", 0, 0, 0.1054]], "relaxed_in": "vdW-DF-cx", "starting_structure": "a measured one from the Crystallography Open Database", "before_relaxation": {"space_group": "R-3m", "cell": {"a": 3.292, "c": 17.388}, "sites": [["Cu", "3a", 0, 0, 0], ["In", "3b", 0, 0, 0.5], ["O", "6c", 0, 0, 0.1061]]}}, "measured": ["Measured at an unlisted temperature: a = 3.292 Å and c = 17.388 Å (Shimode et al., Journal of Solid State Chemistry 151, 16, 2000; COD 1521924). The relaxed volume is 1.0% larger. In the measured cell, the relaxed fractional coordinates put every atom within 0.02 Å of its measured place."], "notes_on_the_results": {"notes": ["Relaxed CuInO₂: space group R-3m, 4 atoms in the primitive cell, 13.73 Å³ per atom, 6.36 g/cm³", "Neighbours: Cu has 2 O at 1.83 Å (180° apart). In has 6 O at 2.19 Å [InO₆ octahedron, angles 82 to 98°]. O has 1 Cu at 1.83 Å and 3 In at 2.19 Å. The shortest Cu–Cu distance is 3.31 Å, In–In 3.31 Å and Cu–In 3.47 Å.", "Formation energy: −1.191 eV per atom, from fcc Cu (space group Fm-3m), tetragonal In (space group I4/mmm) and O₂ molecules.", "Magnetism: no moments. No lower state came from starting with parallel or opposed spins.", "Band gap (vdW-DF-cx): 0.39 eV, indirect, from a point near k = (0.31, 0.31, 1.5) to Γ. The least direct gap is 0.74 eV, at Γ. Here k is in the reciprocal axes of the conventional cell."]}, "run_times": {"this_calculation": ["VASP, vdW-DF-cx single point, 5 runs: from 17 s (4 atoms, 196 k-points, light settings) to 59 s (8 atoms, 100 k-points, spin-polarised, light settings) on 16 vCPUs, summing to 2.3 min.", "The learned potential PET-OMat, finite-difference Hessian to precondition DFT's relaxation (4 atoms): 8 s on 4 vCPUs (AMD EPYC).", "VASP, vdW-DF-cx relaxation (4 atoms, 196 k-points, 3 steps): 1.7 min on 16 vCPUs (AMD EPYC).", "VASP, vdW-DF-cx single point with band energies (4 atoms, 392 k-points, bands at 247 k-points): 52 s on 16 vCPUs (AMD EPYC).", "Together these used 78 vCPU-minutes."]}}